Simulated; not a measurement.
{"formula": "BaSrMgP2", "space_group": "Cmc2_1", "property": "refractive index and optical absorption", "method": {"name": "r²SCAN+rVV10 by independent particles, moved to HSE06's gap, without excitons, local fields, phonons or spin–orbit coupling", "program": "dft", "known_error": "In our tests on 54 crystals with direct gaps over 1.2 eV, it missed the refractive index measured below the gap by 3% on average, while Abbe numbers were about a quarter too high, and absorption near the edge was often only half the measured."}, "notes": ["The onsets share the error of HSE06's gap. In our tests on 150 semiconductors to which it gave 1 to 4 eV, HSE06 missed the measured gap by 0.3 eV on average, and was up to about 1 eV too narrow in ionic ones.", "Coordinates of k are in the reciprocal axes of the conventional cell.", "The remaining notes are on the crystal's structure and ground state.", "The gap in r²SCAN+rVV10 is typically 20 to 30% too narrow, by our tests."], "caution": "Some of these results are doubtful; see the notes after them.", "structure": {"cell": {"a": 4.42, "b": 17.107, "c": 7.478}, "sites": [["Ba", "4a", 0, 0.203, 0], ["Sr", "4a", 0, 0.0341, 0.3181], ["Mg", "4a", 0, 0.4084, 0.1675], ["P", "4a", 0, 0.1631, 0.5862], ["P", "4a", 0, 0.445, 0.5211]], "relaxed_in": "r²SCAN+rVV10", "starting_structure": "a calculated one from the Open Quantum Materials Database"}, "values": {"refractive_index_at_long_wavelengths": 2.69, "electronic_permittivity": 7.24, "refractive_index_at_589_nm": 3.12, "refractive_index_at_589_nm_by_polarisation": {"along a": 3.09, "along b": 3.13, "along c": 3.14}, "birefringence_at_long_wavelengths": 0.026, "birefringence_at_589_nm": 0.051, "abbe_number": null, "onset_of_direct_absorption_at_1_per_μm_eV": 1.94, "onset_above_band_gap_eV": 0.3, "onset_of_direct_absorption_at_10_per_μm_eV": 2.6, "direct_absorption_at_589_nm_per_μm": 1.8, "efficiency_of_an_ideal_solar_cell_0.5_μm_thick_by_direct_absorption_percent": 19.1}, "ground_state": {"method": "r²SCAN+rVV10", "program": "dft", "energy_above_hull_meV_per_atom": 0, "magnetic_order": "none"}, "notes_on_the_results": {"notes": ["Every transition is moved up by 0.34 eV, which makes the least direct gap 1.83 eV, as in HSE06. The band gap in HSE06 is 1.64 eV, and without phonons nothing is absorbed between the two.", "The transition across r²SCAN+rVV10's least direct gap, at the zone-boundary point k = (0, 1, 0), is weak: its Kane energy 2|p|²/m is 0.18 eV, as a mean over polarisations (0.00 along a, 0.00 along b and 0.55 along c). The first transition at that point whose mean Kane energy is 1 eV or more lies 0.70 eV higher.", "Some polarisation reaches 1 per μm at 1.90 eV, and at 2.06 eV all of them do, a spread of 0.15 eV. By axis, it is first reached at 1.91 eV along a, 2.06 eV along b and 1.90 eV along c.", "Up to 9 eV, the mean ε₂, smoothed, has a peak of 12 at 5.0 eV.", "Light of 589 nm lies above the direct gap, so the index there is the real part of a complex one, which we haven't tested and which can change fast with the wavelength. The mean index rises by 0.5601 from 656 to 486 nm, for an Abbe number of 3.8, which doesn't count, since the crystal absorbs at or near those wavelengths.", "Sunlight (AM1.5G) offers 24.4 mA/cm² above the band gap of 1.64 eV, of which a film 500 nm thick on a mirror, with no reflection at its front, absorbs 15.6 by direct transitions. With only the radiative loss of a perfect absorber with that gap, a film's efficiency would be 19.1%."]}, "run_times": {"this_property": ["HSE06 single point with band energies (10 atoms, 48 k-points, bands at 2 k-points): 21 s on 16 vCPUs (AMD EPYC).", "r²SCAN+rVV10 single point with independent-particle optics, 2 runs (10 atoms, 60 k-points): 34 s (1 k-point for the optics, 36 empty bands) and 4.0 min (71 empty bands) on 4 vCPUs (AMD EPYC).", "Together these used 24 vCPU-minutes."]}}